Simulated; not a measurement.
{"formula": "KOsH2Br8", "space_group": "P-1", "property": "electric field gradients and quadrupole couplings", "method": {"name": "r²SCAN+rVV10", "program": "dft", "known_error": "These runs use the DFT code's usual PAW data, as the ground state did."}, "notes": ["The gradients are for atoms at rest. Vzz is the tensor's principal value of largest size. A coupling is the size of eQVzz/h, for the isotope's tabulated quadrupole moment Q (Stone, IAEA, INDC(NDS)-0833, 2021). A site's number counts its element's sites in the structure's order.", "Spin–orbit coupling is left out, which can move the gradients at and beside Os. In our tests it moved some heavy elements' by next to nothing, and Bi's in Bi₂Se₃ by over half.", "We haven't compared a gradient at Os with measurement, so the known error doesn't cover it.", "The gradients are those of the magnetic state, whose order, uneven filling of the orbitals or slight distortion can give a site a gradient or an asymmetry that the structure's symmetry forbids. Where it makes a site's atoms differ, the largest is given. An NQR line leaves out the hyperfine field of that order, which would split it.", "Our tests had no ²H.", "The gradient at Os depends on how its open d shell is filled, which spin–orbit coupling, left out here, can change. In our tests on four salts of Fe with nearly degenerate d orbitals, the splittings were mostly 1.6 to 3 times too large.", "The remaining notes are on the crystal's structure and ground state.", "Without a U, the gap in r²SCAN+rVV10 of a compound with moments on an open d shell can be several times too narrow.", "With spin–orbit coupling a gap in r²SCAN+rVV10 is usually too narrow, so it needn't be nearer the real one than the gap without.", "The magnetic orders were compared without spin–orbit coupling, which is strong on Os, and can change which is lowest.", "r²SCAN+rVV10 can choose the wrong magnetic order, or give one to a crystal that really has none."], "values": {"sites": {"K": {"Vzz_1e21_V_per_m2": -1.55, "asymmetry": 0.33, "isotope": "39K", "quadrupole_coupling_size_MHz": 2.26, "highest_NQR_line_MHz": 1.15}, "Os": {"Vzz_1e21_V_per_m2": 5.56, "asymmetry": 0.33, "Vzz_axis": "at 76° to its shortest bond (to Br)", "isotope": "189Os", "quadrupole_coupling_size_MHz": 116, "highest_NQR_line_MHz": 58.9}, "H": {"Vzz_1e21_V_per_m2": 1.48, "asymmetry": 0.03, "isotope": "2H", "quadrupole_coupling_size_MHz": 0.103, "highest_NQR_line_MHz": 0.078}, "Br1": {"Vzz_1e21_V_per_m2": 41.8, "asymmetry": 0.07, "isotope": "79Br", "quadrupole_coupling_size_MHz": 312, "highest_NQR_line_MHz": 156}, "Br2": {"Vzz_1e21_V_per_m2": 39.2, "asymmetry": 0.07, "isotope": "79Br", "quadrupole_coupling_size_MHz": 293, "highest_NQR_line_MHz": 147}, "Br3": {"Vzz_1e21_V_per_m2": 37.8, "asymmetry": 0.22, "isotope": "79Br", "quadrupole_coupling_size_MHz": 282, "highest_NQR_line_MHz": 142}, "Br4": {"Vzz_1e21_V_per_m2": 58.8, "asymmetry": 0.11, "isotope": "79Br", "quadrupole_coupling_size_MHz": 439, "highest_NQR_line_MHz": 220}}}, "structure": {"cell": {"a": 6.381, "b": 6.465, "c": 8.943, "alpha": 75.04, "beta": 81.82, "gamma": 78.23}, "sites": [["K", "1a", 0, 0, 0], ["Os", "1b", 0, 0, 0.5], ["H", "2i", 0.4332, 0.7236, 0.2764], ["Br", "2i", 0.1392, 0.2274, 0.2526], ["Br", "2i", 0.0988, 0.2433, 0.6387], ["Br", "2i", 0.3573, 0.7693, 0.5259], ["Br", "2i", 0.4864, 0.6984, 0.1171]], "relaxed_in": "r²SCAN+rVV10", "starting_structure": "a calculated one from the Alexandria database"}, "ground_state": {"method": "r²SCAN+rVV10", "program": "dft", "energy_above_hull_meV_per_atom": 21, "magnetic_order": "antiferromagnetic"}, "notes_on_the_results": {"notes": ["By Löwdin's projections in the DFT code, Os's d orbitals hold 6.33 electrons, and dxy + dx²−y² − (dxz + dyz)/2 − dz² is +0.04, with z along the axis of Vzz. These counts move charge from anions to cations, so they compare only between sites with like neighbours, and to about 0.03 electron. A positive imbalance makes Vzz more positive, but uneven p orbitals, which aren't counted, often outweigh it."]}, "run_times": {"this_property": ["r²SCAN+rVV10 single point with electric field gradients (24 atoms, 60 k-points, spin-polarised): 51 s on 16 vCPUs (Intel Xeon).", "r²SCAN+rVV10 single point (24 atoms, 60 k-points, spin-polarised): 26 s on 16 vCPUs (AMD EPYC).", "Together these used 21 vCPU-minutes."]}}